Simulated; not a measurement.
{"material": "Y(0001) on B-ended HfB₂(0001) (aluminium diboride structure)", "family": "metal films on borides", "design": {"metal": "Y(0001)", "substrate": "HfB2(0001):B"}, "interface": "Y(0001) on B-ended HfB₂(0001) (aluminium diboride structure)", "metal_structure": "hcp", "model": "A clean film on a clean face, at 0 K. It is strained to a common cell with at least six of its atoms to a layer, and never to a smaller one or a multiple of that, even where the two lattices match, so it usually meets the face at many different sites. The work of adhesion is the work to part them, or twice the metal's surface energy if that is less. The contact angle follows from it by the Young–Dupré equation.", "method": "r²SCAN+rVV10 with PAW at 450 eV, in the DFT code. The learned potential PET-MAD searched for the face's reconstruction and the film's placing, and DFT relaxed the lowest that it found, with the ceramic's lower half held and the film's outer layers rigid. There is no dipole correction. Each material's crystal and surface energy, and an insulator's band edges, were calculated once beforehand, and aren't among this design's timed runs.", "check_against_measurements": {"summary": "The work of adhesion was compared with published wetting, mostly read at second hand (Samsonov 1973, Passerone 2006 and 2007, and others). Nearly all is of liquid drops, whose works were divided by 0.78, the median ratio of the liquids' measured tensions to the calculated surface energies. On 18 pairs, changes were 1.21 J/m² off, against 1.36 for predicting none. All 18 were calculated to wet fully, though 13 were measured at over 90°, perhaps on oxidised faces. Each value is then twice the metal's surface energy, whatever the substrate. With one disputed pair, Cu on TiB₂, the method is no better than predicting no change. The height is unchecked. Those pairs are all on TiB₂, ZrB₂ and HfB₂, so the other borides are unchecked, as are films of Sb, Bi and compounds.", "properties": {"work of adhesion": {"bar": "missed, with an error in a change of 1.21 J/m² where at most 0.45 was allowed, and 55% of signs right where 80% were needed", "least_change_taken_as_resolved": "1.3 J/m²"}}}, "known_limit": "The work to part is the strained film's, while the metal's surface energy is the unstrained one. The contact angle, the cap on the work of adhesion and any interface energy therefore mix the two, and may be biased where the strain changes the film's area by over 5%, as it does in this cell. The size of that bias wasn't calculated.", "caution": "Some of these results are doubtful; see the notes after them.", "work_of_adhesion_J_per_m2": 2.42, "work_to_part_J_per_m2": 5.31, "work_to_part_before_sides_relax_J_per_m2": 6.23, "work_to_part_by_PET_MAD_J_per_m2": 4.46, "given_back_as_sides_relax_J_per_m2": {"film": 0.73, "ceramic": 0.18}, "contact_angle_degrees": 0, "metal_surface_energy_J_per_m2": 1.21, "ceramic_surface_energy_mean_of_both_faces_J_per_m2": 4.41, "first_layer_above_highest_ceramic_atom_angstrom": 1.9, "first_layer_to_nearest_ceramic_atom": {"Y–Hf": {"least_angstrom": 3.65, "mean_angstrom": 3.75, "film_atoms": 7, "film_atoms_near_the_least": 6, "near_means_within_angstrom": 0.35}, "Y–B": {"least_angstrom": 2.36, "mean_angstrom": 2.58, "film_atoms": 7, "film_atoms_near_the_least": 7, "near_means_within_angstrom": 0.35}}, "in_the_top_angstrom_of_a_cell_of_the_bare_face": "2 B", "area_angstrom2": 76.5, "film_principal_strains": [-0.0313, -0.0313], "angle_as_laid_between_film_shortest_in_plane_bond_and_face_shortest_repeat_degrees": 19.1, "k_mesh": [3, 3, 1], "structure_relaxed_by_PET_MAD": {"cell_angstrom": [[9.397, 0.0, 0.0], [-4.699, 8.138, 0.0], [0.0, 0.0, 30.539]], "elements": ["Hf", "Hf", "Hf", "Hf", "Hf", "Hf", "Hf", "Hf", "Hf", "B", "B", "B", "B", "B", "B", "B", "B", "B", "B", "B", "B", "B", "B", "B", "B", "B", "B", "Hf", "Hf", "Hf", "Hf", "Hf", "Hf", "Hf", "Hf", "Hf", "B", "B", "B", "B", "B", "B", "B", "B", "B", "B", "B", "B", "B", "B", "B", "B", "B", "B", "Hf", "Hf", "Hf", "Hf", "Hf", "Hf", "Hf", "Hf", "Hf", "B", "B", "B", "B", "B", "B", "B", "B", "B", "B", "B", "B", "B", "B", "B", "B", "B", "B", "Y", "Y", "Y", "Y", "Y", "Y", "Y", "Y", "Y", "Y", "Y", "Y", "Y", "Y", "Y", "Y", "Y", "Y", "Y", "Y", "Y", "Y", "Y", "Y", "Y", "Y", "Y", "Y"], "positions_angstrom": [[0.0, 0.0, 5.5], [-1.566, 2.713, 5.5], [-3.132, 5.426, 5.5], [3.132, 0.0, 5.5], [1.566, 2.713, 5.5], [0.0, 5.426, 5.5], [6.265, 0.0, 5.5], [4.699, 2.713, 5.5], [3.132, 5.426, 5.5], [0.001, 1.808, 7.176], [-1.566, 4.521, 7.176], [-3.132, 7.234, 7.176], [3.133, 1.808, 7.176], [1.567, 4.521, 7.176], [0.001, 7.234, 7.176], [6.265, 1.808, 7.176], [4.699, 4.521, 7.176], [3.133, 7.234, 7.176], [1.566, 0.905, 7.176], [-0.0, 3.617, 7.176], [-1.567, 6.33, 7.176], [4.698, 0.905, 7.176], [3.132, 3.617, 7.176], [1.566, 6.33, 7.176], [7.83, 0.905, 7.176], [6.264, 3.617, 7.176], [4.698, 6.33, 7.176], [0.0, 0.0, 8.914], [-1.566, 2.713, 8.914], [-3.132, 5.425, 8.914], [3.132, 0.0, 8.914], [1.566, 2.713, 8.914], [-0.0, 5.425, 8.914], [6.265, 0.0, 8.914], [4.698, 2.713, 8.914], [3.132, 5.425, 8.914], [0.001, 1.808, 10.634], [-1.563, 4.527, 10.66], [-3.125, 7.231, 10.66], [3.138, 1.803, 10.66], [1.566, 4.527, 10.66], [0.001, 7.233, 10.67], [6.261, 1.804, 10.66], [4.7, 4.52, 10.663], [3.127, 7.231, 10.66], [1.572, 0.902, 10.654], [0.002, 3.622, 10.654], [-1.561, 6.331, 10.668], [4.7, 0.901, 10.668], [3.139, 3.62, 10.654], [1.565, 6.332, 10.668], [7.828, 0.902, 10.654], [6.261, 3.62, 10.654], [4.7, 6.324, 10.654], [0.002, -0.012, 12.36], [-1.575, 2.721, 12.361], [-3.13, 5.426, 12.409], [3.133, 0.001, 12.43], [1.579, 2.721, 12.36], [0.003, 5.425, 12.43], [6.267, 0.002, 12.43], [4.7, 2.713, 12.409], [3.134, 5.427, 12.409], [0.003, 1.81, 13.87], [-1.563, 4.479, 14.148], [-3.169, 7.251, 14.149], [3.097, 1.833, 14.146], [1.574, 4.481, 14.15], [0.002, 7.236, 14.2], [6.3, 1.835, 14.148], [4.702, 4.522, 14.148], [3.174, 7.256, 14.148], [1.528, 0.929, 14.098], [0.005, 3.571, 14.1], [-1.565, 6.325, 14.183], [4.696, 0.91, 14.184], [3.133, 3.618, 14.13], [1.575, 6.333, 14.184], [7.875, 0.928, 14.099], [6.272, 3.615, 14.132], [4.702, 6.334, 14.129], [7.692, 8.199, 16.057], [9.393, 1.812, 16.217], [9.417, 5.282, 16.064], [15.782, 0.092, 16.059], [14.08, 2.72, 16.057], [12.546, 5.44, 16.06], [6.271, 5.408, 16.058], [8.025, 5.687, 19.37], [5.296, 7.936, 19.122], [10.788, 3.321, 19.145], [11.369, 6.806, 19.36], [13.428, 1.01, 19.363], [14.076, 4.499, 19.407], [7.347, 2.246, 19.137], [7.357, 7.606, 22.197], [9.371, 1.793, 22.197], [10.042, 5.281, 22.197], [15.412, 0.631, 22.197], [12.727, 2.956, 22.197], [13.398, 6.444, 22.197], [6.686, 4.118, 22.197], [8.029, 5.668, 25.039], [5.344, 7.994, 25.039], [10.714, 3.343, 25.039], [11.385, 6.831, 25.039], [13.398, 1.018, 25.039], [14.07, 4.506, 25.039], [7.357, 2.181, 25.039]]}, "structure_relaxed_by_DFT": {"cell_angstrom": [[9.397, 0.0, 0.0], [-4.699, 8.138, 0.0], [0.0, 0.0, 30.539]], "elements": ["Hf", "Hf", "Hf", "Hf", "Hf", "Hf", "Hf", "Hf", "Hf", "B", "B", "B", "B", "B", "B", "B", "B", "B", "B", "B", "B", "B", "B", "B", "B", "B", "B", "Hf", "Hf", "Hf", "Hf", "Hf", "Hf", "Hf", "Hf", "Hf", "B", "B", "B", "B", "B", "B", "B", "B", "B", "B", "B", "B", "B", "B", "B", "B", "B", "B", "Hf", "Hf", "Hf", "Hf", "Hf", "Hf", "Hf", "Hf", "Hf", "B", "B", "B", "B", "B", "B", "B", "B", "B", "B", "B", "B", "B", "B", "B", "B", "B", "B", "Y", "Y", "Y", "Y", "Y", "Y", "Y", "Y", "Y", "Y", "Y", "Y", "Y", "Y", "Y", "Y", "Y", "Y", "Y", "Y", "Y", "Y", "Y", "Y", "Y", "Y", "Y", "Y"], "positions_angstrom": [[0.0, 0.0, 5.5], [-1.566, 2.713, 5.5], [-3.132, 5.426, 5.5], [3.132, 0.0, 5.5], [1.566, 2.713, 5.5], [0.0, 5.426, 5.5], [6.265, 0.0, 5.5], [4.699, 2.713, 5.5], [3.132, 5.426, 5.5], [0.001, 1.808, 7.176], [-1.566, 4.521, 7.176], [-3.132, 7.234, 7.176], [3.133, 1.808, 7.176], [1.567, 4.521, 7.176], [0.001, 7.234, 7.176], [6.265, 1.808, 7.176], [4.699, 4.521, 7.176], [3.133, 7.234, 7.176], [1.566, 0.905, 7.176], [-0.0, 3.617, 7.176], [-1.567, 6.33, 7.176], [4.698, 0.905, 7.176], [3.132, 3.617, 7.176], [1.566, 6.33, 7.176], [7.83, 0.905, 7.176], [6.264, 3.617, 7.176], [4.698, 6.33, 7.176], [0.0, 0.0, 8.914], [-1.566, 2.713, 8.914], [-3.132, 5.425, 8.914], [3.132, 0.0, 8.914], [1.566, 2.713, 8.914], [0.0, 5.425, 8.914], [6.265, 0.0, 8.914], [4.698, 2.713, 8.914], [3.132, 5.425, 8.914], [-0.0, 1.809, 10.638], [-1.567, 4.524, 10.653], [-3.13, 7.233, 10.653], [3.135, 1.808, 10.653], [1.566, 4.524, 10.653], [-0.0, 7.234, 10.663], [6.262, 1.807, 10.653], [4.698, 4.521, 10.654], [3.13, 7.233, 10.653], [1.568, 0.904, 10.65], [-0.0, 3.619, 10.65], [-1.563, 6.332, 10.659], [4.698, 0.901, 10.659], [3.134, 3.618, 10.649], [1.563, 6.331, 10.659], [7.829, 0.903, 10.65], [6.263, 3.618, 10.649], [4.698, 6.328, 10.649], [0.001, -0.01, 12.363], [-1.575, 2.717, 12.363], [-3.13, 5.427, 12.391], [3.134, -0.001, 12.406], [1.574, 2.719, 12.363], [-0.0, 5.427, 12.406], [6.263, -0.001, 12.406], [4.698, 2.71, 12.391], [3.129, 5.427, 12.391], [0.0, 1.809, 13.913], [-1.566, 4.492, 14.121], [-3.156, 7.247, 14.117], [3.108, 1.823, 14.12], [1.567, 4.495, 14.118], [0.0, 7.234, 14.187], [6.288, 1.824, 14.118], [4.698, 4.521, 14.112], [3.157, 7.248, 14.12], [1.543, 0.92, 14.095], [-0.002, 3.59, 14.096], [-1.571, 6.321, 14.172], [4.693, 0.913, 14.171], [3.128, 3.612, 14.097], [1.576, 6.33, 14.171], [7.856, 0.917, 14.095], [6.27, 3.617, 14.096], [4.696, 6.336, 14.098], [7.73, 8.175, 16.074], [9.393, 1.811, 16.275], [9.415, 5.322, 16.076], [15.746, 0.07, 16.072], [14.106, 2.725, 16.044], [12.534, 5.409, 16.044], [6.247, 5.427, 16.044], [8.03, 5.696, 19.315], [5.267, 7.927, 19.14], [10.824, 3.31, 19.147], [11.362, 6.82, 19.31], [13.43, 1.003, 19.312], [14.076, 4.506, 19.384], [7.347, 2.288, 19.144], [7.36, 7.606, 22.154], [9.374, 1.793, 22.154], [10.045, 5.281, 22.154], [15.415, 0.631, 22.154], [12.73, 2.956, 22.154], [13.402, 6.444, 22.154], [6.689, 4.118, 22.154], [8.032, 5.668, 24.996], [5.347, 7.994, 24.996], [10.717, 3.343, 24.996], [11.388, 6.831, 24.996], [13.402, 1.018, 24.996], [14.073, 4.506, 24.996], [7.361, 2.181, 24.996]]}, "work_of_adhesion_is_capped": "The calculated work to part is larger than the metal's own work of cohesion, so the work of adhesion is the latter. The work to part is the interface's, and a margin of under about 0.1 J/m² doesn't settle which would break first.", "notes_on_the_results": {"warnings": ["The first layer's atoms have moved sideways against one another by 1.0 Å in rms, so that layer has turned or rearranged under the rest of the film, and the results are for that structure. In PET-MAD this placing takes 4.46 J/m² to part, against a median of 4.44 for all 16."]}, "run_times": ["search of a film's placings with PET-MAD (109 atoms): 75 s on 16 vCPUs (AMD EPYC).", "r²SCAN+rVV10 relaxation of a slab, 5 runs (28 to 109 atoms): 23 to 1,281 s each on 16 vCPUs (AMD EPYC, Intel Xeon)."]}